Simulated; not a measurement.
{"formula": "V5W4Zn", "space_group": "P4/mmm", "property": "magnetic ground state among collinear orders", "method": {"name": "r²SCAN", "program": "dft", "known_error": "On metals of V to Ni other than oxides and halides in our tests, it told rightly whether a magnet has a net moment or is an antiferromagnet in 82 of 96, made strong magnets' net moments 14% too large on average, and gave moments to 13 of 22 that have no magnetic order. Its competing phases and elements may have used any of our builds. Put on one zero, their energies agreed within 0.13 meV per atom in nine of ten, but about one magnetic run in fifty ended in another state."}, "notes": ["The moments are spins alone, and a site's is that within a sphere whose radius is about 0.4 of its atom's shortest bond.", "A label such as V2 counts that element's sites, in the structure's order.", "The values with spin–orbit coupling rest on a further run, with no atom moved and the spins started along c. All the others leave it out.", "Plain r²SCAN's moments in the antiferromagnetic metals that we tested were about right where the measured ones are large, but 1 to 2 μB too high where those are about 2 μB or less. Plain r²SCAN also gives moments, small or large, to many metals that have no magnetic order."], "caution": "Some of these results are doubtful; see the notes after them.", "values": {"magnetic_order": "antiferromagnetic", "kind_of_order_is_decided_in_this_method": true, "net_moment_μB_per_formula_unit": 0.0, "site_moments_μB": {"V2": [0.15, -0.15], "V3": [0.7, -0.7], "W2": [0.04, -0.04]}, "with_spin_orbit": {"sizes_of_spin_moments_μB": {"V": {"from": 0.0, "to": 0.7}}}, "without_it_on_the_same_k_points": {"sizes_of_spin_moments_μB": {"V": {"from": 0.0, "to": 0.71}}}, "list_of_orders": [{"order": "the ground state's order (spins opposed in all of the V3–V3 pairs at 2.94 Å and none at 3.09 Å)", "energy_meV_per_magnetic_atom": -3.4}, {"order": "spins opposed in all of the V3–V3 pairs at 2.94 Å and all at 3.09 Å (0.3 μB on V)", "energy_meV_per_magnetic_atom": -1.0}, {"order": "no moments", "energy_meV_per_magnetic_atom": 0}]}, "structure": {"cell": {"a": 3.085, "c": 15.047}, "sites": [["V", "1a", 0, 0, 0], ["V", "2g", 0, 0, 0.2035], ["V", "2g", 0, 0, 0.4012], ["W", "2h", 0.5, 0.5, 0.1012], ["W", "2h", 0.5, 0.5, 0.3053], ["Zn", "1d", 0.5, 0.5, 0.5]], "relaxed_in": "r²SCAN", "starting_structure": "a calculated one from the Alexandria database"}, "ground_state": {"method": "r²SCAN", "program": "dft", "energy_above_hull_meV_per_atom": 34}, "notes_on_the_results": {"notes": ["By their coarse meshes of k-points, the list's energies can be several meV off.", "Spins are opposed in all of the V3–V3 pairs at 2.97 Å and in none at 3.08 Å. The spins form alternating (001) layers, 3.0 to 12.1 Å apart. DFT often gives a metal weak moments that the real one lacks, so this one's may not be real.", "This is the lowest state found from 11 collinear starts. The list's distances and energies, per magnetic atom, are from rougher runs with fewer k-points, on the structure relaxed from parallel spins. With the two compared states relaxed and with the full k-points, this state lies 5.8 meV per magnetic atom below the state without moments. The atoms that count as magnetic here are 2/5 of the V."]}}